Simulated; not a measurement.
{"formula": "AgAlS2", "space_group": "I-42d", "property": "each d shell's own U and V, and the gap and moments with them", "method": {"name": "linear response for U and V in r²SCAN, starting from the crystal as relaxed in r²SCAN", "program": "dft", "settings": {"element": "Ag"}, "run_in": "r²SCAN+U+V", "as_run": ["Linear response in the DFT code, in r²SCAN, gives this crystal no U. Ag has a full d shell, with every orbital at least 98% filled, and a full shell barely responds to a shift of its levels, so that a U from it would mean nothing."], "in_general": "U, the repulsion within a d shell, and V, that with the ligands' p shells, come from their occupations' response to shifted levels, self-consistently in r²SCAN, on the ground state's structure and magnetic order. A U belongs to its functional and orbitals, here the 2+ ions'. Gaps missed measured ones by 0.4 eV on average in chlorides, bromides and chalcogenides, and 1 in oxides. MnF₂'s is over 3 eV too narrow. The DFT code calculates the states, their responses and each U and V. Our own scripts take means, gaps and orbitals' shares from its outputs, and the middle of any V that it gives only as a range."}, "values": {"mean_U_by_linear_response_in_r²SCAN_in_eV": null, "mean_V_to_the_ligands_by_linear_response_in_r²SCAN_in_eV": null, "band_gap_by_r²SCAN+U+V_in_eV": null, "band_gap_by_r²SCAN+U_with_its_own_U_and_no_V_in_eV": null, "largest_moment_of_an_atom_by_r²SCAN+U+V_in_μB": null}, "structure": {"cell": {"a": 5.732, "c": 10.34}, "sites": [["Ag", "4a", 0, 0, 0], ["Al", "4b", 0, 0, 0.5], ["S", "8d", 0.2953, 0.25, 0.125]], "relaxed_in": "r²SCAN", "starting_structure": "a measured one from the Crystallography Open Database"}, "notes_on_the_results": {"notes": ["Linear response in the DFT code, in r²SCAN, gives this crystal no U. Ag has a full d shell, with every orbital at least 98% filled, and a full shell barely responds to a shift of its levels, so that a U from it would mean nothing."]}, "run_times": {"this_calculation": ["r²SCAN+U+V ground state (8 atoms, 2×2×2 k-mesh): 4 s on 4 vCPUs (Intel Xeon)."]}}